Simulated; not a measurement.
{"material": "amorphous SiO₂/largely crystalline HfO₂ with an oxide layer of 75% Nb and 25% Te", "family": "dipole layers between amorphous silica and largely crystalline hafnia", "design": {"dopant": "Te", "codopant": "Nb", "share": 75}, "added_cations_1e14_per_cm2": {"Nb": 5.44, "Te": 1.81}, "method": "Learned potentials made this structure. NEP89 quenched the two films, and PET-MAD relaxed them, and then, with every mass set to 25 u, melted the middle of the stack at 5000 K, held it at 3200 K for 4.5 ps, cooled it to 1400 K in 9 ps and then to 100 K, and relaxed it. r²SCAN at 500 eV (PAW, Γ point, dipole correction) then relaxed it for up to 12 steps, towards 0.12 eV/Å. Atoms tagged 0 stayed where the potentials put them, and those tagged 2 moved as one body. The undoped stacks' and crystalline oxides' values were calculated beforehand in the DFT code, with the same PAW files. A threshold shift is the vacuum step of a blank, which is the same stack with a layer of HfO₂, less this stack's.", "check_against_measurements": "This method missed its check: for six elements, differences between mean shifts were 0.32 V off, where 0.25 was allowed and predicting no change gives 0.44. That supports a large change's direction, and not its size. The other quantities are unchecked. No measured shift was compared for Nb. No measured shift was compared for Te.", "limits": "There is no silicon channel, gate metal or fixed charge, and the layer was put at the interface by hand. The potentials have no explicit long-range electrostatics. PET-MAD's energies favour large dipoles more than r²SCAN's do, so it probably exaggerates differences between layers. The slab's free faces can set its gap. The melt's height is fixed by an assumed volume for each oxide, which the added thickness mostly repeats.", "note": "This is one small glass. Its step scatters from glass to glass by 0.6 to 1.2 V, depending on the layer, so only the mean of many is a prediction. A state's shares are as the DFT code divides it among the atoms, and another division would give other shares.", "zero_of_the_shifts": "The blank only adds HfO₂ to HfO₂, which should shift nothing, yet its vacuum step lies 0.26 ± 0.05 V from that of the stack with no layer, for an unknown cause. So the zero of these shifts is unsure by about that much, and those from the blank were mostly more negative than the measured ones.", "threshold_shift_of_all_cells_V": {"mean": -0.487, "standard_error": 0.064, "cells": 126, "mean_from_the_stack_with_no_layer": -0.21}, "r2SCAN": {"vacuum_step_hafnia_less_silica_eV": -1.739, "slab_gap_eV": 3.598, "highest_filled_state_shares": {"O": 0.9, "Si": 0.01, "Hf": 0.02, "Nb": 0.01, "Te": 0.07}, "lowest_empty_state_shares": {"O": 0.33, "Si": 0.0, "Hf": 0.04, "Nb": 0.53, "Te": 0.1}, "threshold_shift_V": -0.091, "largest_force_left_eV_per_angstrom": 0.5, "dopants": {"Nb": {"effective_coordination_number": 4.78, "oxygen_bond_angstrom": 1.933, "share_of_its_oxygens_on_Si": 0.19, "share_of_its_oxygens_on_Hf": 0.54}, "Te": {"effective_coordination_number": 3.02, "oxygen_bond_angstrom": 1.908, "share_of_its_oxygens_on_Si": 0.0, "share_of_its_oxygens_on_Hf": 0.67}}, "Si_O_Si_bridges": 45, "oxygens_on_one_Si": 6, "O_O_bonds": 0}, "structure_from_the_learned_potentials": {"cell_angstrom": [10.5, 10.5, 30.0], "elements": "O O Si O O Si O O O O Si Si O Si O O Si Si Si O Si O O O Si Si O O O O Si Si O O O O Si O O O O O Si O Si Si O Si O O O O Si O O O O O O O O Si O Si Si Si O O Si O O O O O Hf O O O O O O Hf Hf Hf Hf O Hf Hf O O O O O O O Hf O Hf O O O O O O Hf O Hf Hf O O Hf O Hf O O O O O Hf Hf Hf O O Hf O O O Hf O O O Hf Hf O O Hf O O O O Hf Hf O O O O O Nb O Te O O O O O Te O O O O O O O O Nb Nb Nb Nb O Nb O", "tags": "100111001101111001110010100101000110100000010100001100010110011111110101211221212111122111112222212112211222112221221111111122221112212212112222111111111111111111111111111", "positions_angstrom": [[4.096, 8.109, 18.803], [4.109, 6.675, 7.538], [1.584, 4.051, 8.061], [10.221, 1.804, 10.791], [4.665, 7.035, 10.513], [0.919, 5.455, 10.646], [2.352, 7.379, 5.785], [8.678, 5.124, 7.678], [2.79, 1.302, 10.207], [8.613, 3.471, 9.742], [1.629, 8.667, 6.505], [7.222, 3.142, 13.411], [1.388, 0.586, 12.246], [1.082, 8.316, 9.656], [5.99, 2.754, 12.42], [1.655, 8.47, 8.132], [7.398, 9.168, 8.594], [3.831, 8.283, 11.082], [7.8, 9.694, 11.689], [2.563, 3.085, 12.277], [3.836, 0.393, 6.363], [2.869, 3.189, 7.593], [1.836, 0.543, 15.512], [0.127, 3.354, 7.897], [3.245, 4.572, 12.159], [7.943, 5.652, 6.314], [7.91, 9.407, 5.494], [0.29, 9.68, 10.111], [6.96, 10.434, 7.674], [0.363, 6.844, 9.962], [5.672, 6.67, 7.958], [6.789, 10.482, 6.053], [5.194, 10.15, 5.813], [4.354, 9.615, 10.282], [2.297, 8.222, 10.667], [5.534, 3.272, 6.719], [0.063, 0.292, 11.306], [0.074, 8.82, 6.017], [6.182, 8.06, 8.653], [6.534, 6.389, 6.626], [7.602, 4.289, 5.442], [2.514, 9.981, 6.111], [3.943, 3.288, 6.364], [5.388, 1.42, 10.193], [9.007, 8.393, 6.22], [5.556, 1.327, 11.82], [3.984, 0.674, 7.968], [2.973, 6.073, 6.532], [8.116, 2.613, 7.345], [3.692, 1.853, 5.609], [10.275, 4.552, 11.361], [1.683, 4.461, 9.619], [9.042, 3.619, 8.193], [3.614, 4.779, 5.71], [7.008, 1.477, 5.409], [4.398, 4.518, 11.02], [8.846, 6.849, 5.667], [2.087, 5.701, 11.763], [7.133, 2.143, 14.685], [8.65, 8.45, 7.818], [5.913, 5.393, 8.926], [4.123, 0.586, 9.577], [9.279, 10.237, 12.144], [9.414, 3.186, 11.119], [2.672, 1.509, 11.829], [5.476, 5.629, 10.507], [6.738, 5.759, 11.499], [8.561, 2.957, 12.474], [7.038, 2.917, 6.179], [7.784, 9.646, 10.066], [1.665, 5.462, 7.283], [4.08, 0.969, 12.458], [0.585, 5.965, 24.585], [0.742, 2.417, 16.988], [9.974, 5.632, 15.316], [8.225, 7.706, 22.576], [5.505, 0.711, 22.771], [2.081, 1.273, 18.607], [8.27, 2.455, 24.53], [1.716, 9.667, 20.359], [0.58, 2.465, 24.59], [5.532, 9.443, 18.567], [3.031, 7.893, 20.402], [0.017, 5.922, 18.911], [7.854, 7.601, 20.33], [0.578, 9.468, 24.591], [6.977, 4.206, 24.158], [0.138, 9.186, 19.239], [9.343, 9.412, 20.896], [7.065, 1.022, 18.573], [7.001, 2.596, 20.562], [9.485, 5.928, 20.91], [8.225, 4.204, 22.572], [8.27, 9.451, 24.536], [5.504, 4.211, 22.768], [1.727, 7.716, 24.162], [0.255, 0.713, 22.774], [2.996, 0.738, 20.458], [2.975, 7.722, 22.575], [4.24, 2.482, 20.959], [1.483, 4.488, 19.362], [8.225, 0.703, 22.578], [5.504, 7.714, 22.77], [9.497, 2.413, 20.889], [5.572, 2.468, 19.23], [0.253, 7.716, 22.775], [4.389, 2.462, 23.057], [6.976, 7.706, 24.161], [4.532, 0.785, 19.026], [1.212, 5.944, 14.363], [1.725, 0.716, 24.165], [8.274, 5.95, 24.531], [9.64, 2.46, 23.059], [4.168, 9.545, 20.996], [5.828, 2.459, 24.585], [3.021, 9.467, 24.535], [1.748, 2.457, 20.723], [5.268, 5.462, 16.699], [8.2, 4.288, 20.522], [6.858, 1.113, 16.461], [0.35, 2.502, 19.227], [7.464, 8.253, 12.302], [9.277, 7.649, 18.92], [8.209, 0.688, 20.329], [2.976, 4.214, 22.572], [3.026, 5.966, 24.526], [3.023, 2.469, 24.534], [9.642, 5.96, 23.059], [3.772, 8.082, 12.701], [3.746, 5.283, 13.54], [3.646, 5.928, 20.896], [9.638, 9.463, 23.062], [6.974, 0.706, 24.162], [1.272, 7.346, 19.59], [5.832, 5.96, 24.582], [4.393, 5.963, 23.053], [9.437, 4.086, 18.901], [0.254, 4.211, 22.774], [4.232, 4.009, 19.05], [8.892, 1.059, 16.406], [1.73, 4.213, 24.16], [4.388, 9.463, 23.06], [5.827, 9.459, 24.588], [2.976, 0.72, 22.578], [0.32, 6.05, 17.015], [6.669, 0.227, 12.214], [3.193, 3.381, 16.632], [7.276, 6.555, 13.215], [9.867, 0.643, 19.08], [10.218, 1.965, 15.452], [6.342, 7.304, 14.71], [6.664, 7.644, 18.281], [6.9, 9.438, 20.156], [6.184, 3.056, 17.292], [9.012, 6.544, 13.755], [4.935, 3.635, 15.876], [1.542, 8.586, 14.308], [8.149, 6.061, 16.416], [3.488, 10.027, 17.011], [7.037, 4.68, 13.886], [9.538, 3.724, 15.274], [6.265, 9.751, 16.714], [0.775, 9.011, 17.274], [4.708, 1.536, 16.029], [2.847, 1.401, 16.844], [2.721, 6.989, 13.992], [6.539, 6.81, 16.582], [2.117, 9.083, 16.03], [3.311, 7.499, 15.686], [3.026, 4.145, 20.428], [6.965, 5.802, 20.296]]}, "structure_after_r2SCAN": {"cell_angstrom": [10.5, 10.5, 30.0], "elements": "O O Si O O Si O O O O Si Si O Si O O Si Si Si O Si O O O Si Si O O O O Si Si O O O O Si O O O O O Si O Si Si O Si O O O O Si O O O O O O O O Si O Si Si Si O O Si O O O O O Hf O O O O O O Hf Hf Hf Hf O Hf Hf O O O O O O O Hf O Hf O O O O O O Hf O Hf Hf O O Hf O Hf O O O O O Hf Hf Hf O O Hf O O O Hf O O O Hf Hf O O Hf O O O O Hf Hf O O O O O Nb O Te O O O O O Te O O O O O O O O Nb Nb Nb Nb O Nb O", "tags": "100111001101111001110010100101000110100000010100001100010110011111110101211221212111122111112222212112211222112221221111111122221112212212112222111111111111111111111111111", "positions_angstrom": [[4.91, 8.153, 18.593], [4.109, 6.675, 7.538], [1.584, 4.051, 8.061], [10.35, 1.828, 10.68], [4.603, 6.979, 10.397], [1.018, 5.472, 10.643], [2.352, 7.379, 5.785], [8.678, 5.124, 7.678], [2.852, 1.288, 10.22], [8.645, 3.488, 9.746], [1.629, 8.667, 6.505], [7.433, 3.103, 13.367], [1.425, 0.608, 12.243], [1.144, 8.347, 9.67], [6.116, 2.732, 12.478], [1.655, 8.47, 8.132], [7.398, 9.168, 8.594], [3.925, 8.301, 11.002], [7.861, 9.717, 11.664], [2.594, 3.086, 12.286], [3.836, 0.393, 6.363], [2.869, 3.189, 7.593], [2.4, 0.713, 15.26], [0.127, 3.354, 7.897], [3.327, 4.543, 12.14], [7.943, 5.652, 6.314], [7.91, 9.407, 5.494], [0.324, 9.696, 10.1], [6.96, 10.434, 7.674], [0.47, 6.868, 9.992], [5.672, 6.67, 7.958], [6.789, 10.482, 6.053], [5.194, 10.15, 5.813], [4.471, 9.625, 10.217], [2.359, 8.344, 10.699], [5.534, 3.272, 6.719], [0.122, 0.328, 11.268], [0.074, 8.82, 6.017], [6.182, 8.06, 8.653], [6.534, 6.389, 6.626], [7.602, 4.289, 5.442], [2.514, 9.981, 6.111], [3.943, 3.288, 6.364], [5.438, 1.46, 10.203], [9.007, 8.393, 6.22], [5.622, 1.342, 11.83], [3.984, 0.674, 7.968], [2.973, 6.073, 6.532], [8.116, 2.613, 7.345], [3.692, 1.853, 5.609], [10.369, 4.566, 11.335], [1.737, 4.461, 9.607], [9.042, 3.619, 8.193], [3.614, 4.779, 5.71], [7.008, 1.477, 5.409], [4.456, 4.447, 10.987], [8.846, 6.849, 5.667], [2.212, 5.706, 11.726], [7.546, 2.046, 14.587], [8.65, 8.45, 7.818], [5.913, 5.393, 8.926], [4.19, 0.609, 9.568], [9.319, 10.319, 12.1], [9.542, 3.193, 11.055], [2.725, 1.512, 11.834], [5.477, 5.611, 10.491], [6.708, 5.784, 11.512], [8.727, 2.912, 12.405], [7.038, 2.917, 6.179], [7.808, 9.671, 10.046], [1.665, 5.462, 7.283], [4.143, 0.997, 12.463], [1.486, 6.016, 24.408], [1.27, 2.531, 16.866], [10.227, 5.798, 15.231], [9.127, 7.758, 22.399], [6.406, 0.762, 22.594], [2.748, 1.319, 18.438], [9.171, 2.506, 24.354], [2.562, 9.697, 20.214], [1.481, 2.517, 24.413], [6.358, 9.521, 18.856], [3.846, 7.933, 20.178], [0.837, 5.996, 18.738], [8.708, 7.634, 20.238], [1.479, 9.519, 24.414], [7.879, 4.257, 23.981], [0.95, 9.264, 19.067], [10.26, 9.494, 20.751], [7.674, 0.844, 18.459], [7.87, 2.614, 20.329], [10.36, 5.974, 20.736], [9.127, 4.255, 22.396], [9.171, 9.503, 24.36], [6.406, 4.262, 22.591], [2.629, 7.768, 23.985], [1.156, 0.764, 22.597], [3.734, 0.822, 20.26], [3.876, 7.774, 22.398], [5.078, 2.499, 20.795], [2.325, 4.574, 19.189], [9.126, 0.754, 22.401], [6.406, 7.765, 22.593], [10.355, 2.49, 20.746], [6.343, 2.462, 19.103], [1.154, 7.767, 22.598], [5.291, 2.513, 22.88], [7.877, 7.758, 23.984], [5.188, 0.85, 18.78], [1.393, 6.013, 14.216], [2.627, 0.767, 23.988], [9.176, 6.002, 24.354], [10.542, 2.512, 22.883], [5.094, 9.6, 20.727], [6.73, 2.51, 24.408], [3.922, 9.519, 24.359], [2.585, 2.539, 20.559], [5.982, 5.671, 16.795], [9.036, 4.339, 20.366], [7.312, 0.997, 16.293], [1.132, 2.585, 19.046], [7.594, 8.263, 12.266], [10.112, 7.724, 18.824], [9.046, 0.739, 20.209], [3.877, 4.265, 22.395], [3.927, 6.017, 24.349], [3.924, 2.52, 24.357], [10.544, 6.011, 22.882], [4.026, 8.092, 12.612], [3.902, 5.262, 13.486], [4.445, 5.995, 20.725], [10.54, 9.514, 22.886], [7.876, 0.757, 23.986], [2.146, 7.45, 19.249], [6.733, 6.011, 24.405], [5.294, 6.014, 22.877], [10.239, 4.166, 18.742], [1.156, 4.262, 22.597], [5.136, 4.104, 18.965], [9.365, 1.173, 16.305], [2.632, 4.265, 23.983], [5.29, 9.514, 22.884], [6.729, 9.51, 24.412], [3.877, 0.771, 22.402], [0.78, 6.144, 16.838], [6.698, 0.202, 12.204], [3.925, 3.422, 16.753], [7.427, 6.562, 13.17], [10.613, 0.729, 18.925], [10.643, 2.185, 15.4], [6.57, 7.303, 14.672], [7.454, 7.769, 18.509], [7.787, 9.538, 20.325], [6.865, 3.036, 17.174], [9.195, 6.517, 13.581], [5.587, 3.952, 15.99], [1.793, 8.641, 14.083], [8.632, 6.808, 16.263], [3.876, 9.994, 16.821], [7.286, 4.632, 13.881], [9.817, 3.881, 15.398], [6.833, 9.465, 16.677], [1.152, 9.216, 17.017], [5.312, 1.454, 15.915], [3.543, 1.378, 16.638], [2.95, 7.001, 13.867], [6.971, 7.351, 16.631], [2.441, 9.266, 15.733], [3.55, 7.583, 15.516], [3.853, 4.207, 20.262], [7.797, 5.844, 20.297]]}, "run_times": ["melt and quench of 2 cells with the learned potential PET-MAD, 64 runs (171 atoms): 3,088 to 7,959 s each on 4 vCPUs (AMD EPYC, Intel Xeon).", "r²SCAN relaxation, 128 runs (171 atoms): 127 to 1,144 s each on 16 vCPUs (AMD EPYC, Intel Xeon).", "HSE06 single point, 4 runs (171 atoms): 452 to 833 s each on 16 vCPUs (AMD EPYC, Intel Xeon)."]}